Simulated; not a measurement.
{"formula": "Sr3Cr2O6", "space_group": "I4/mmm", "property": "magnetocrystalline anisotropy and orbital moments", "method": {"name": "r²SCAN with spin–orbit coupling, by second variation with a local stand-in for r²SCAN's exchange–correlation kernel in the spins' response", "program": "dft", "known_error": "On 20 ferromagnetic metals in our tests, given their measured structures and orders, it had the measured easy direction for 15 and the anisotropy constant within a factor of two for 10, but another order can reverse its sign."}, "notes": ["These values belong to the calculated collinear order, which may well not be the real one, and another order would have others.", "The finest k-mesh has 1,296 points, with 167 empty bands and a smearing of 0.1 eV.", "An element's sites are numbered as they come in the structure.", "The remaining notes are on the crystal's structure and ground state.", "r²SCAN+U can choose the wrong magnetic order, or give one to a crystal that really has none."], "caution": "The crystal's structure or ground state is in some doubt; see the notes after the results.", "structure": {"cell": {"a": 3.894, "c": 19.852}, "sites": [["Sr", "2a", 0, 0, 0], ["Sr", "4e", 0, 0, 0.1806], ["Cr", "4e", 0, 0, 0.3985], ["O", "4e", 0, 0, 0.3044], ["O", "8g", 0, 0.5, 0.0855]], "relaxed_in": "r²SCAN+U (U = 1 eV on Cr)", "starting_structure": "a calculated one from the Open Quantum Materials Database"}, "values": {"anisotropy_constant_MJ_per_m3": null}, "ground_state": {"method": "r²SCAN+U", "program": "dft", "energy_above_hull_meV_per_atom": 40, "magnetic_order": "antiferromagnetic", "kind_of_order_is_decided_in_this_method": false}, "notes_on_the_results": {"notes": ["None of the figures below is given as a value, since it is an oxide or a halide that comes out as a metal, which is often false and then spoils the anisotropy.", "Spin–orbit coupling is added to the collinear state by second variation. In r²SCAN the spin moments within atomic spheres are Cr ±2.27, O1 ±0.04, O2 ±0.03 μB. This calculation leaves out the U, so its moments and gap differ from the ground state's.", "The spins come out lying in the plane at right angles to c. Along c they cost 0.0249 meV per magnetic atom more, so K = −0.053 MJ/m³, to within about 0.011 from the k-points and their smearing.", "Orbital moments within atomic spheres, in second variation, with the spins along c and then along a, and positive where parallel to the atom's spin: Cr −0.025 and −0.028 μB.", "In the calculated order, spins are parallel out to 5.60 Å, and opposed in all of the Cr–Cr pairs at 6.51 Å and in none at 6.82 Å. The real crystal's pattern can be another.", "The remaining notes are on the crystal's structure and ground state.", "Another structure of this formula, one from our own calculations in space group R-3c, lies 37 meV per atom below the crystal.", "The magnetic order is undecided, since the lowest states are too close to rank with confidence.", "The crystal comes out as a metal with its U, which suits insulators: a U favours moments, and an order of charges or orbitals that would open a gap can be missed."]}, "run_times": {"this_property": ["r²SCAN single point with force-theorem magnetic anisotropy, 2 runs (22 atoms, 162 k-points, spin-polarised): 50 s and 3.6 min (1,296-point k-mesh for the non-self-consistent bands) on 16 vCPUs (AMD EPYC).", "pymatgen, Ewald sums of magnetic dipoles: 1 s on 4 vCPUs (Intel Xeon).", "Together these used 72 vCPU-minutes."]}}